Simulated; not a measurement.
{"formula": "HfNi2Zn", "space_group": "Fm-3m", "property": "optical response and colour of a metal", "method": {"name": "r²SCAN", "program": "dft", "known_error": "In our tests on 21 metals, its reflectance near 633 nm missed the measured one by 4 percentage points in the median, but by 19 to 28 in copper, TiN and AuAl₂, and in an earlier test by 38 in VN."}, "notes": ["The spectrum is that of independent particles, without local fields or spin–orbit coupling. The free electrons' damping isn't calculated, but taken as 0.1 eV. The transitions between bands are smeared by 0.1 eV, and their lifetimes, which would smooth peaks and dips, are left out.", "A reflectance is a flat surface's at normal incidence, and the colour is that of its mirror reflection in daylight. They and ε are means over polarisations. The film is free-standing and has that mean ε, and the sunlight is AM1.5G. The sphere is far smaller than the wavelength, and a value for a range is a mean over photon energy. The dip is the lowest clear local minimum from 390 to 750 nm, and its place is only rough.", "The lowest plasmon is taken as the first energy at which ε₁ rises through zero with an ε₂ under 2, or under 5 if that zero is sharp. The strongest peak of energy loss can lie far higher. Over 8 eV ε₁ often grazes zero, so the plasmon can be many eV wide, and another zero could have counted. Its energy hasn't been tested against measurement."], "caution": "The crystal's structure or ground state is in some doubt; see the notes after the results.", "structure": {"cell": {"a": 6.009}, "sites": [["Hf", "4a", 0, 0, 0], ["Ni", "8c", 0.25, 0.25, 0.25], ["Zn", "4b", 0.5, 0.5, 0.5]], "relaxed_in": "r²SCAN", "starting_structure": "a calculated one from the Open Quantum Materials Database"}, "values": {"unscreened_plasma_energy_of_free_electrons_eV": 5.24, "lowest_plasmon_eV": 14.77, "interband_onset_eV": null, "reflectance_percent": {"450 nm": 34, "550 nm": 51, "633 nm": 44, "650 nm": 42}, "permittivity_at_633_nm": {"ε1": 3.3, "ε2": 14}, "dip_in_reflectance": {"wavelength_nm": 440, "reflectance_percent": 32}, "interband_ε2": {"0.5 eV": 63, "0.75 eV": 65, "1 eV": 32, "1.25 eV": 12, "1.5 eV": 8.4, "2 eV": 14, "3 eV": 9.2, "5 eV": 13}, "colour_CIELAB": {"L*": 76, "a*": -12, "b*": 15, "C*": 19}, "sunlight_absorbed_by_an_opaque_piece_percent": 40, "daylight_through_a_10_nm_film_percent": 29, "absorption_of_a_small_sphere_in_water_um2_per_um3": {"400 to 700 nm": 19, "700 to 1350 nm": 8.3}, "mean_interband_ε2_from_800_to_2500_nm": 35}, "ground_state": {"method": "r²SCAN", "program": "dft", "energy_above_hull_meV_per_atom": 18, "magnetic_order": "none"}, "notes_on_the_results": {"notes": ["The mean ε₁ first rises through zero at 1.76 eV, but with an ε₂ of 9.1 that is too damped to count as a plasmon. The lowest zero that is sharp, or has little loss, is the plasmon at 14.77 eV.", "Up to 8 eV, the mean ε₂ of the transitions between bands has local peaks of 17 at 2.2 eV, 14 at 3.6 eV and 14 at 4.9 eV. It is already over 1 at 0.3 eV, the lowest energy that is looked at, so no onset is given. A clear window, in which it stays under 1 just above the plasmon, is looked for only where the plasmon lies under 5 eV.", "Between 0.5 and 5 eV, a small sphere of it in water absorbs with its most prominent peak at 2.61 eV, where its cross-section for each volume is 30 μm² per μm³ and ε is −0.95 + 8.5i. By 5 eV that cross-section has risen further, to 40. The sphere's plasmon needs ε₁ near −3.5 and a small ε₂.", "The remaining notes are on the crystal's structure and ground state.", "The crystal lies 18 meV per atom above another structure of this formula, one from OQMD in space group P6_3/mmc."]}, "run_times": {"this_property": ["r²SCAN single point with independent-particle optics (4 atoms, 10×10×10 k-mesh, 71 bands, k·p interpolation between the k-points): 23 s on 4 vCPUs (AMD EPYC)."]}}